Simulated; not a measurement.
{"fragment": "Rh(C2H5)F2", "formula": "RhC2H5F2", "face": "RhAl(110)", "about": "Part of a network of reactions for the thermal atomic layer deposition of RhAl on itself. The slab was cut from the crystal at rev-vdW-DF2's lattice (a = 2.990 Å), and is 6.4 Å thick, with its lowest 50% of atoms held and Al and Rh outermost. In rev-vdW-DF2 it had the lowest surface energy of 8 endings of 5 low-index faces that aren't polar, each in its smallest cell, at chemical potentials midway between those of the film's equilibria with its two neighbouring solids. In rev-vdW-DF2's tests of this slab with Cl, CO and an adatom, a finer k-mesh than the energies' moved an energy of adsorption by up to 0.04 eV (2.3%), a wider cell (where the site was the same) by 0.009 eV (0.5%), and more held layers by 0.06 eV (3.7%), where the percentages are of those energies' mean size.", "method": "Plane-wave PAW DFT. rev-vdW-DF2 made the structures and vibrations, from starts that learned potentials proposed, and r²SCAN+rVV10, optB88-vdW and RPBE are single points on those structures. optB88-vdW is close kin to rev-vdW-DF2, so their agreement shows little, and RPBE has no dispersion, so it binds large fragments too weakly. A star marks what is adsorbed. Each fragment is alone in its cell on a clean face, where a film that grows is crowded and rough. Energies are electronic, with no zero-point energy unless they say so. The slab is Al32Rh32, with its lowest 32 atoms held, in a cell of 1.01 nm² by 25 Å, with a dipole correction. Its k-mesh is 2×2 shifted for structures and 3×3 for energies, which are extrapolated from a Gaussian smearing of 0.2 eV. Each energy had a search for lower electronic states. rev-vdW-DF2's also tested for a magnet, and the other methods have spin only where it found one. Free molecules and solids were relaxed in rev-vdW-DF2 too, in cells and meshes of their own, and each method has one cutoff for them and the slab. Atoms count as bonded within 1.22 times the sum of their covalent radii plus 0.1 Å, and hollows of different stacking aren't told apart. Wavenumbers are with the slab held still, so by the reduced mass the stretch of a bond to one of its atoms is too low, by up to about half where that atom is much the lighter.", "search": "The learned potential PET-MAD relaxed 112 starts, which were made by docking it at random sites. It then tried 96 changes to the lowest. Another learned potential relaxed 144 more starts. DFT relaxed 5 of the proposed structures.", "known_errors": ["Against 9 binding energies of H, O and small molecules on Ru, Rh and Ir, derived from measurements, the mean absolute error was 0.33 eV (29% of the mean size) in rev-vdW-DF2, 0.49 (43%) in r²SCAN+rVV10, 0.33 (29%) in optB88-vdW and 0.29 (25%) in RPBE. In rev-vdW-DF2, all of them were too strong. RPBE's error is mostly that of NH₃ and two alkanes, which it binds too weakly or not at all. In rev-vdW-DF2, 7 differences between them of over 0.2 eV (0.61 on average) were 25% off, and 100% had the right sign. So rev-vdW-DF2 missed our pass mark (0.2 eV and 25%, with differences under 50% off and 85% right in sign). Trends between faces are barely tested. No measured case had a halogen, a precursor or a large ligand, or was on Mo or a compound.", "In all 26 whole reactions that were checked against tabulated enthalpies (of metal halides, carbonyls and RuO₄), all four methods put the way from the gaseous precursor to the film too far uphill, by a mean 1.6 to 1.9 eV a molecule (47% to 57% of the mean size). Their spread doesn't show this error, and how it's shared among the steps is unknown.", "A random 75 early fragments were searched again, about three times as hard and from another seed. In rev-vdW-DF2 that found a state over 0.1 eV lower (3% of a mean formation energy) in 6 of them, by at most 0.8 eV. The larger ones among them had had about 50 to 65 starts on PET-MAD, where later ones have 112."], "first_starts_that_became_something_else_on_PET-MAD": {"Rh(C2H5)F* + F*": 40, "Rh(C2H5)* + 2 F*": 11}, "formation_energy_eV": {"reaction": "Rh(solid) + 2 CH4(g) + 2 HF(g) → Rh(C2H5)F2* + 2.5 H2(g)", "rev-vdW-DF2": 0.61, "r²SCAN+rVV10": 0.44, "optB88-vdW": 0.28, "RPBE": 1.45, "range": "1.17 eV, 168% of their mean size (0.33 eV without RPBE)", "signs": "agree"}, "in_rev-vdW-DF2": {"bonded": "Rh to 2 Al and 2 Rh; F to 1 Al (×2)", "bonds_to_the_slab_Å": {"Rh1–Rh(s)": [2.62, 2.65], "Rh1–Al(s)": [2.82, 2.82], "F9–Al(s)": [1.81], "F10–Al(s)": [1.81]}, "own_bonds_Å": {"Rh1–C2": 2.03, "C2–C5": 1.51, "Rh1–F9": 2.07, "Rh1–F10": 2.07}, "bader_charge_e": -1.15, "bader_charges_e": {"Rh1": 0.45, "C2": -0.09, "C5": 0.01, "F9": -0.8, "F10": -0.8}, "work_function_eV": {"clean": 5.05, "with_it": 4.71}, "d_band_centre_of_the_bonded_atoms_when_clean_eV": -1.61, "largest_move_of_a_slab_atom_Å": 0.24, "structure_Å": "Rh1 0.00 0.00 2.01; C2 0.00 0.01 4.03; H3 -0.36 1.01 4.32; H4 1.04 -0.15 4.33; C5 -0.93 -1.11 4.44; H6 -1.96 -0.95 4.08; H7 -0.98 -1.18 5.54; H8 -0.59 -2.09 4.07; F9 1.69 -1.20 2.03; F10 -1.69 1.19 2.03; Al(s) -1.79 1.25 0.22; Al(s) 1.78 -1.27 0.23; Rh(s) 0.86 1.21 -0.15; Rh(s) -0.87 -1.24 -0.16"}, "run_times": ["a search for a fragment's poses with the learned potential PET-MAD (74 atoms): 530 s on 16 vCPUs (AMD EPYC).", "relaxations with a learned potential, and not DFT (74 atoms): 33 s on one shared H100.", "rev-vdW-DF2 relaxation of a slab, 6 runs (64 to 74 atoms): 21 to 408 s each on 16 vCPUs (AMD EPYC, Intel Xeon).", "rev-vdW-DF2 single point on a slab, with a search for lower electronic states, 3 runs (64 to 74 atoms): 12 to 322 s each on 16 vCPUs (AMD EPYC).", "r²SCAN+rVV10 single point on a slab, with a search for lower electronic states, 2 runs (64 to 74 atoms): 72 to 101 s each on 16 vCPUs (AMD EPYC).", "optB88-vdW single point on a slab, with a search for lower electronic states, 2 runs (64 to 74 atoms): 21 to 87 s each on 16 vCPUs (AMD EPYC, Intel Xeon).", "RPBE single point on a slab, with a search for lower electronic states, 2 runs (64 to 74 atoms): 18 to 104 s each on 16 vCPUs (AMD EPYC, Intel Xeon).", "rev-vdW-DF2 force constants of an adsorbate by finite differences in the DFT code, 2 runs (74 atoms): 387 to 409 s each on 16 vCPUs (AMD EPYC, Intel Xeon)."]}